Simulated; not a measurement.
{"defect": "a dangling bond on Si, backed by two O and one Si", "passivant": "S", "place": "1.4 Å into the amorphous SiO₂ from interface 1, strained Si₀.₇₅Ge₀.₂₅(110) under SiO₂", "stack": "SiO₂ on strained Si₀.₇₅Ge₀.₂₅(110)", "series": ["one dangling bond's passivants (at H123, a dangling bond on Si, backed by two O and one Si) in a stack of SiO₂ on strained Si₀.₇₅Ge₀.₂₅(110), by the passivant", "S on the dangling bonds in a stack of SiO₂ on strained Si₀.₇₅Ge₀.₂₅(110)", "S, at the dangling bond that H123 leaves in a stack of SiO₂ on Si(110), and in stacks of the same bonding, by the channel's share of Ge"], "model": "The clean cell has 231 atoms and is 10.9 × 11.5 Å in the plane. It repeats 19 Å of Si₀.₇₅Ge₀.₂₅ and 12 Å of amorphous SiO₂, with no vacuum. In the plane the Si₀.₇₅Ge₀.₂₅ has r²SCAN's lattice constant of Si (a = 5.444 Å). The alloy has its share of Ge in each plane, at random, but its atoms that bond to the film's anions are all Si, and so are those that bear H. Its band edges are those of a 16-atom cell, which in r²SCAN lay within 0.06 eV (about 10% of the gap) of the mean of six random 64-atom ones. The film is one small, fully bonded network of about 2.3 g/cm³, which stands in for the glass. The channel's atoms with one, two and three bonds to O number 10, 1 and 0 at interface 1, and 10, 0 and 0 at interface 2. The cell has the bonds of a model of SiO₂ on Si(110). That is one of 48 networks that were annealed by switching bonds under a model of springs, with six H atoms on chosen sorts of site. The learned potential PET-MAD relaxed the lowest, and r²SCAN chose among eight for a low energy, a clean gap, a small field in the channel and a usual density. The cell was aged until 47 anneals and pushes with PET-MAD proposed nothing that r²SCAN put 0.01 eV lower. r²SCAN then relaxed its atoms and its period. A real interface has many local structures, and this is only one.", "method": "Plane-wave PAW DFT in our DFT code, with waves that fade out about a cutoff of 510 eV and end at 561, the one k-point (¼, ¼, ¼) and 0.01 eV of Gaussian smearing. The meta-GGA r²SCAN and the screened hybrid HSE06 each relaxed all the atoms, at a fixed lattice. The learned potential PET-MAD, which knows no charge, relaxed 12 starts of the bare defect and 78 with the passivant, and proposed their forms. Rough neutral single points, and then the relaxed states' orbitals, suggested which charges could be stable with the Fermi level between about -1.6 and 2.5 eV on HSE06's scale below. No charge past ±4 was tried, nor past ±2 in a cell that differs from the clean one only by an O atom or an added H. r²SCAN relaxed the likeliest forms, and any that were built by rule, with the charge +1, 0 or −1 when bare and +1, 0 or −1 with the passivant. In each charge that the passivated one held, it also relaxed any new form among the lowest two that another learned potential found from those forms and 32 or more distortions. For the passivated defect that search had two rounds, whose starts and forms are counted together, repeats included. The second had more and other distortions, and handed up to twice as many forms to r²SCAN. HSE06 relaxed the lowest of them, and further starts. Each charge's lowest state was then solved again with a free spin and a search for lower electronic states. A charge counts only if it stays at the defect, and its periodic images are removed by this study's own solution of Komsa and Pasquarello's model for layered dielectrics. The single points are only of the charges that HSE06 holds. So small a cell can't show a shallow level. A layer's band edges are calculated apart, in the same functional on a k-mesh, and lined up by the potential at its inner atoms. They are the bulk material's, and lack a thin layer's confinement, though a monolayer's are those of the lone sheet. A crystal's have r²SCAN's shift from spin–orbit coupling, which nothing else has, and a glass's lie in the tails of its bands. No energy has vibrations or temperature.", "known_errors": "Against 10 measured activation energies of H₂'s reaction with dangling bonds and of the H's loss, with zero-point terms, HSE06 was 0.35 eV off on average (16% of their size). That missed our marks, but beat predicting no change between like cases. The others' mean misses were: HISS 0.36 eV (17%), r²SCAN 0.39 eV (18%). At the Si and Ge of a channel, its barriers counted from H₂ in the gas were on average 0.33 eV too low (21%), and its energies to free an H atom 0.48 eV too high (18%). Some of the measured barriers count from H₂ dissolved in the oxide, which could move that first error by 0.1 eV (6%) either way. Those are all in Si, SiGe, SiC or SiO₂, and no other material's, passivant's or step's energy was checked. r²SCAN's anharmonic X–H stretches were on average 2.6% from 12 measured ones, some of them on free surfaces. That failed our check, as it did no better between like cases than predicting no change. Against 10 measured levels of dangling bonds at Si and SiC under SiO₂, HSE06 was 0.58 eV off on average (28% of the gap). That failed our check, as it did no better between like cases than predicting no change. On Si its +1/0 levels were on average 0.31 eV too low (28%), and its 0/−1 levels 0.13 eV too high (12%). On SiC those of a C adatom over a second-layer C, which may not be the measured centre, were 2.01 eV too high (62%). Against 46 measured levels of main-group defects in bulk crystals, placed in the middle of such stacks' channels, HSE06 gave a value for 43, and was 0.13 eV off on average (7% of the gap). That missed our marks, but beat predicting no change between like cases. Against 24 measured levels of transition metals placed likewise, HSE06 was 0.18 eV off on average (13% of the gap). That passed our check. Against 9 measured levels in insulators, which are less surely assigned, HSE06 gave a value for 7, and was 0.54 eV off on average (8% of the insulator's calculated gap), mostly too low. That missed our marks, but beat predicting no change between like cases. Against 36 measured valence offsets at insulators, HSE06 was 0.73 eV off on average (36% of their size), mostly too low. That missed our marks, but beat predicting no change between like cases. HSE06's isotropic hyperfine couplings were a median of 22% from 9 measured ones. That missed our marks, but beat predicting no change between like cases. A 4×4 k-mesh moved r²SCAN's formation energies of seven defects by up to 0.03 eV (about 1%) in a stack on Si that is 12 Å wide, and a Si vacancy's by 0.18 eV (about 5%) in one of 11 Å. The search for forms had one round unless the method says two, and it can miss a lower one, above all in a glass. After one round, a harder search put some charge over 0.1 eV lower in r²SCAN in 18 of 70 random defects, by 0.55 eV on average (19% of those formation energies) and up to 1.3. After two, a third round did so in 8 of 50 others, by 0.47 eV on average (23% of those formation energies) and up to 1.0. A state with fewer than two unpaired electrons had our DFT code's light search for lower electronic states, and its standard one lowered none of 180 such states. In 139 defects, VASP's r²SCAN levels on the same structures differed by 0.02 eV on average (0.8% of the first layer's HSE06 gap). In 73 cases drawn at random, a wider search from another seed found a passivated form over 0.1 eV lower in r²SCAN for 21, by up to 3.44 eV (74% of its binding energy). In 69 cases, VASP's r²SCAN binding energy on the same structures differed by 0.03 eV on average (0.5%).", "notes": ["The stack was built round an H atom at this site, so a larger passivant may have less room than one that was there as the insulator grew.", "In each charge the search preferred forms in which the passivant stays as a cap on that atom. One with other bonds can be lower.", "In HSE06 the passivant isn't only a cap, as it also bonds to other atoms: in charge +1, Si113 and Si117; in charge 0, Si117; in charge −1, Si130. Such a charge's energies aren't those of one bond.", "At a level outside the gap of Si₀.₇₅Ge₀.₂₅, one of the two charges would in time give its carrier to those bands. It stays at the defect here, since this thin cell's gap is wider or its own atoms hold it.", "Bare: The defect may have further levels in its own layer's wider gap, since a charge whose orbital lies in the bands of Si₀.₇₅Ge₀.₂₅ can't be kept on it here.", "With the passivant: The defect may have further levels in its own layer's wider gap, since a charge whose orbital lies in the bands of Si₀.₇₅Ge₀.₂₅ can't be kept on it here."], "conventions": "Edges, levels and orbitals count from each functional's own valence edge of Si₀.₇₅Ge₀.₂₅, where that layer comes nearest to the bare defect. A built-in field makes that edge vary with depth, which moves any energy that changes the charge. A binding energy is what it takes to remove the passivant, and a reaction energy is negative where passivation gives energy off. A solid element has its r²SCAN structure, a dense k-mesh, and no spin unless it's Cr, Mn, Fe, Co or Ni. An energy at an edge or at mid-gap has the Fermi level there in Si₀.₇₅Ge₀.₂₅, and each defect in its lowest held charge. Atoms keep their numbers in the clean stack, added ones follow those, and z runs across the layers. Each near atom is at its periodic image nearest the defect, so a bond may cross the cell's edge. An IAO charge is an atom's charge in our DFT code's intrinsic atomic orbitals.", "band_edges_eV": {"HSE06": {"Si₀.₇₅Ge₀.₂₅": {"valence": 0.0, "conduction": 0.9}, "amorphous SiO₂": {"valence": -3.81, "conduction": 3.66}}, "HISS": {"Si₀.₇₅Ge₀.₂₅": {"valence": 0.0, "conduction": 1.16}, "amorphous SiO₂": {"valence": -4.32, "conduction": 4.22}}, "TASK": {"Si₀.₇₅Ge₀.₂₅": {"valence": 0.0, "conduction": 0.82}, "amorphous SiO₂": {"valence": -3.56, "conduction": 4.94}}, "r²SCAN": {"Si₀.₇₅Ge₀.₂₅": {"valence": 0.0, "conduction": 0.55}, "amorphous SiO₂": {"valence": -3.21, "conduction": 3.16}}, "G₀W₀ from HSE06, in the bulk crystal, on HSE06's scale, with no like correction to the defect's levels": {"known_error": "G₀W₀'s edges aren't shown to be better than the hybrids'. It has no vertex terms or vibrations, its gap of Si is 1.41 eV, or 26% over the 1.12 measured at room temperature, and a start from r²SCAN made seven crystals' gaps 6 to 15% narrower.", "Si₀.₇₅Ge₀.₂₅": {"valence": -0.55, "conduction": 0.61}}}, "binding_energy_eV": {"against a free S atom": {"with both in charge +1": {"HSE06": 2.98, "HISS": 2.88, "r²SCAN": 3.19}, "with both in charge 0": {"HSE06": 3.19, "HISS": 3.07, "r²SCAN": 3.43}, "with both in charge −1": {"HSE06": 4.77, "HISS": 4.87, "r²SCAN": 4.96}, "at the valence edge": {"HSE06": 3.19, "HISS": 2.88, "r²SCAN": 3.95}, "at mid-gap": {"HSE06": 3.99, "HISS": 3.85, "r²SCAN": 4.27}, "at the conduction edge": {"HSE06": 4.43, "HISS": 4.43, "r²SCAN": 4.54}}}, "reaction_energy_at_mid-gap_eV": {"exchanging atoms with orthorhombic S₈": {"HSE06": -1.14, "HISS": -1.16, "r²SCAN": -1.32}, "from H₂S, giving off H₂": {"HSE06": -0.72, "HISS": -0.66, "r²SCAN": -1.04}}, "effect on the gap of Si₀.₇₅Ge₀.₂₅": {"bare, it has a deep level in the gap; with the passivant, it has the charge −1 across the gap, as a fixed charge or an ionised acceptor": ["HSE06", "r²SCAN"], "bare, it has a deep level in the gap; with the passivant, it has a deep level in the gap": ["HISS"], "bare, it is neutral across the gap; with the passivant, it has the charge −1 across the gap, as a fixed charge or an ionised acceptor": ["TASK"]}, "lowest_held_charges_as_the_Fermi_level_rises_through_that_gap": {"bare": {"HSE06": ["+1", "0"], "HISS": ["+1", "0"], "TASK": ["0"], "r²SCAN": ["+1", "0"]}, "passivated": {"HSE06": ["−1"], "HISS": ["+1", "−1"], "TASK": ["−1"], "r²SCAN": ["−1"]}}, "charge_transition_levels_eV": {"bare": {"+1/0": {"HSE06": 0.35, "HISS": 0.49, "TASK": -0.01, "r²SCAN": 0.05}, "0/−1": {"HSE06": 1.23, "HISS": 1.6, "TASK": 1.16, "r²SCAN": 0.96}}, "passivated": {"+1/0, which are never the lowest together in HSE06": {"HSE06": 0.13, "HISS": 0.3, "TASK": -0.17, "r²SCAN": -0.19}, "+1/−1": {"HSE06": -0.11, "HISS": 0.05, "TASK": -0.39, "r²SCAN": -0.38}, "0/−1, which are never the lowest together in HSE06": {"HSE06": -0.34, "HISS": -0.2, "TASK": -0.62, "r²SCAN": -0.56}}}, "agreement_of_the_functionals": {"spread_of_the_binding_energy_at_mid-gap": "0.42 eV, or 11% of HSE06's binding energy", "all_give_the_reaction_with_the_elements_one_sign": true}, "bare_at_mid-gap_in_HSE06": [{"charge": "0", "net_spin_moment_mu_B": 1, "atoms": [{"atom": "Si122", "bonds_angstrom": {"O228": 1.623, "O189": 1.63, "Si113": 2.337}, "bond_angles_degrees": [111.4, 112.2, 114.5], "iao_charge": 1.03, "iao_charge_in_the_clean_stack": 1.2}], "largest_move_of_a_host_atom_angstrom": {"within 5 Å": 0.04, "beyond": 0.02}, "hirshfeld_spins": {"Si122": 0.56, "Si113": 0.13}, "hyperfine_couplings_MHz": [{"atom": "Si122", "isotope": "Si-29", "isotropic": -709.2, "principal_values": [-823.1, -655.8, -648.6]}, {"atom": "Si113", "isotope": "Si-29", "isotropic": -157.4, "principal_values": [-186.9, -146.4, -138.8]}, {"atom": "O189", "isotope": "O-17", "isotropic": -50.6, "principal_values": [-64.8, -44.1, -42.9]}, {"atom": "O228", "isotope": "O-17", "isotropic": -46.8, "principal_values": [-63.7, -39.0, -37.7]}], "localised_orbitals": [{"eV": -0.23, "spin": "up", "filling": 1.0, "share_on_the_near_atoms": 0.67, "largest_shares": {"Si122": 0.37, "Si113": 0.14}}], "included_correction_for_periodic_images_eV": 0.0}], "passivated_in_HSE06": [{"charge": "+1", "net_spin_moment_mu_B": 0, "atoms": [{"atom": "S232", "bonds_angstrom": {"Si117": 2.178, "Si122": 2.26, "Si113": 2.342}, "bond_angles_degrees": [58.5, 89.8, 113.4], "iao_charge": -0.24}, {"atom": "Si122", "bonds_angstrom": {"O189": 1.595, "O228": 1.605, "Si113": 2.248, "S232": 2.26}, "bond_angles_degrees": [62.6, 105.4, 110.9, 114.2, 115.6, 133.6], "iao_charge": 1.28, "iao_charge_in_the_clean_stack": 1.2}, {"atom": "Si113", "bonds_angstrom": {"Si122": 2.248, "S232": 2.342, "Si118": 2.348, "Ge105": 2.38}, "bond_angles_degrees": [58.9, 83.7, 108.2, 123.9, 124.3, 138.1], "iao_charge": 0.02, "iao_charge_in_the_clean_stack": -0.2}, {"atom": "Si117", "bonds_angstrom": {"O205": 1.621, "S232": 2.178, "Si119": 2.322, "Ge106": 2.373}, "bond_angles_degrees": [96.4, 97.0, 104.7, 114.1, 118.2, 119.7], "iao_charge": 0.68, "iao_charge_in_the_clean_stack": 0.55}], "new_bonds_angstrom": {"Si113–S232": 2.34, "Si117–S232": 2.18, "Si122–S232": 2.26}, "broken_bonds_angstrom": {"Si113–Si117": 3.19}, "largest_move_of_a_host_atom_angstrom": {"within 5 Å": 0.75, "beyond": 0.54}, "included_correction_for_periodic_images_eV": 0.03}, {"charge": "0", "net_spin_moment_mu_B": 1, "atoms": [{"atom": "S232", "bonds_angstrom": {"Si122": 2.133, "Si117": 2.226}, "bond_angles_degrees": [96.7], "iao_charge": -0.37}, {"atom": "Si122", "bonds_angstrom": {"O189": 1.617, "O228": 1.623, "S232": 2.133, "Si113": 2.278}, "bond_angles_degrees": [80.7, 106.7, 109.5, 112.3, 116.6, 128.0], "iao_charge": 1.22, "iao_charge_in_the_clean_stack": 1.2}, {"atom": "Si113", "bonds_angstrom": {"Si122": 2.278, "Ge105": 2.363, "Si118": 2.374, "Si117": 2.634}, "bond_angles_degrees": [82.7, 99.0, 108.8, 114.1, 117.7, 128.7], "iao_charge": -0.1, "iao_charge_in_the_clean_stack": -0.2}], "new_bonds_angstrom": {"Si117–S232": 2.23, "Si122–S232": 2.13}, "largest_move_of_a_host_atom_angstrom": {"within 5 Å": 0.76, "beyond": 0.13}, "hirshfeld_spins": {"Si113": 0.3, "S232": 0.14, "Si117": 0.12, "Ge105": 0.07}, "hyperfine_couplings_MHz": [{"atom": "Si113", "isotope": "Si-29", "isotropic": -174.8, "principal_values": [-263.6, -132.9, -128.0]}, {"atom": "Si117", "isotope": "Si-29", "isotropic": 50.8, "principal_values": [37.1, 57.3, 57.9]}, {"atom": "Si104", "isotope": "Si-29", "isotropic": -26.4, "principal_values": [-37.6, -21.4, -20.1]}, {"atom": "S232", "isotope": "S-33", "isotropic": 0.0, "principal_values": [-17.4, -16.1, 33.5]}], "localised_orbitals": [{"eV": 0.55, "spin": "down", "filling": 0.0, "share_on_the_near_atoms": 0.59, "largest_shares": {"Si113": 0.27, "S232": 0.12, "Si117": 0.11, "Ge105": 0.06}}], "included_correction_for_periodic_images_eV": 0.0}, {"charge": "−1", "net_spin_moment_mu_B": 0, "atoms": [{"atom": "S232", "bonds_angstrom": {"Si122": 2.071, "Si130": 2.278}, "bond_angles_degrees": [125.2], "iao_charge": -0.49}, {"atom": "Si122", "bonds_angstrom": {"O189": 1.619, "O228": 1.628, "S232": 2.071, "Si113": 2.382}, "bond_angles_degrees": [101.4, 101.4, 108.0, 112.5, 114.6, 118.0], "iao_charge": 1.22, "iao_charge_in_the_clean_stack": 1.2}], "new_bonds_angstrom": {"Si122–S232": 2.07, "Si130–S232": 2.28}, "largest_move_of_a_host_atom_angstrom": {"within 5 Å": 0.72, "beyond": 0.3}, "localised_orbitals": [{"eV": -1.39, "spin": "both", "filling": 1.0, "share_on_the_near_atoms": 0.47, "largest_shares": {"S232": 0.32}}], "included_correction_for_periodic_images_eV": 0.11, "near_atoms_angstrom": {"Si122": [1.09, 0.36, 0.49], "Si113": [0.3, 0.37, -1.76], "O189": [1.69, -1.11, 0.8], "S232": [-0.16, 1.11, 1.96], "O228": [2.24, 1.5, 0.43], "Si117": [-0.79, -1.68, -2.08], "O205": [-1.72, -2.17, -0.82], "Si118": [-0.91, 2.38, -1.98], "O202": [-1.07, -1.55, 2.63], "O193": [-1.86, 2.61, -0.66], "Si157": [2.55, -2.34, 0.24], "Si130": [-1.78, -0.07, 3.04], "O175": [-3.08, -0.19, 1.99], "Si154": [2.55, 3.07, 0.3], "O176": [-4.16, 0.11, -0.42], "O226": [3.79, -1.74, -0.59], "Si142": [-4.12, 0.65, 1.11], "O166": [-2.17, -3.58, 1.31], "O227": [3.98, 3.05, -0.47]}}], "higher_forms_with_the_passivant": {"charge +1": {"r²SCAN": [{"eV_higher": 0.18, "net_spin_moment_mu_B": 0, "new_bonds_angstrom": {"Si113–S232": 2.35, "Si118–S232": 2.19, "Si122–S232": 2.3}, "broken_bonds_angstrom": {"Si113–Si118": 3.24}}]}, "charge 0": {"HSE06": [{"eV_higher": 0.11, "net_spin_moment_mu_B": 1, "new_bonds_angstrom": {"Si113–S232": 2.53, "Si122–S232": 2.02}}], "r²SCAN": [{"eV_higher": 0.05, "net_spin_moment_mu_B": 1, "new_bonds_angstrom": {"Si122–S232": 2.03}}]}, "charge −1": {"r²SCAN": [{"eV_higher": 0.53, "net_spin_moment_mu_B": 0, "new_bonds_angstrom": {"Si117–S232": 2.36, "Si122–S232": 2.09}}]}}, "run_times": ["r²SCAN relaxation in our DFT code, 8 runs (230 to 231 atoms): 51 to 164 s each on 16 vCPUs (AMD EPYC).", "search of the defect's forms with the learned potential PET-MAD, 3 runs (230 to 231 atoms): 288 to 518 s each on 16 vCPUs (AMD EPYC).", "r²SCAN single point with a search for lower states in our DFT code, 4 runs (230 to 231 atoms): 101 to 208 s each on 16 vCPUs (AMD EPYC).", "r²SCAN rough single points on the proposed forms in our DFT code, 5 runs (230 to 231 atoms): 56 to 126 s each on 16 vCPUs (AMD EPYC, AMD EPYC 9755, Intel Xeon 6975P-C).", "HSE06 relaxation in our DFT code (231 atoms): 279 s on 16 vCPUs (AMD EPYC).", "HSE06 single point with a search for lower states in our DFT code, 4 runs (230 to 231 atoms): 31 to 48 s each on one H200.", "HSE06 relaxation in our DFT code, 4 runs (230 atoms): 14 to 27 s each on one H200.", "HISS single point with a search for lower states in our DFT code, 4 runs (230 to 231 atoms): 48 to 81 s each on one H200.", "TASK single point with a search for lower states in our DFT code, 4 runs (230 to 231 atoms): 124 to 234 s each on 16 vCPUs (AMD EPYC).", "r²SCAN relaxation in our DFT code, 17 runs (231 atoms): 11 to 27 s each on one H100.", "relaxations with a learned potential, and not DFT, 5 runs (231 atoms): 7 to 19 s each on one shared H100.", "r²SCAN single point with a search for lower states in our DFT code, 3 runs (231 atoms): 11 to 20 s each on one H100.", "HSE06 relaxation in our DFT code, 4 runs (231 atoms): 17 to 49 s each on one H100.", "HSE06 single point with a search for lower states in our DFT code, 3 runs (231 atoms): 36 to 40 s each on one H100.", "HISS single point with a search for lower states in our DFT code, 3 runs (231 atoms): 49 to 67 s each on one H100.", "TASK single point with a search for lower states in our DFT code, 3 runs (231 atoms): 12 to 17 s each on one H100."]}